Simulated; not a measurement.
{"material": "Ru(0001) on B-ended ReB₂(0001) (rhenium diboride structure)", "family": "metal films on borides", "design": {"metal": "Ru(0001)", "substrate": "ReB2(0001):B"}, "interface": "Ru(0001) on B-ended ReB₂(0001) (rhenium diboride structure)", "metal_structure": "hcp", "model": "A clean film on a clean face, at 0 K. It is strained to a common cell with at least six of its atoms to a layer, and never to a smaller one or a multiple of that, even where the two lattices match, so it usually meets the face at many different sites. The work of adhesion is the work to part them, or twice the metal's surface energy if that is less. The contact angle follows from it by the Young–Dupré equation.", "method": "r²SCAN+rVV10 with PAW at 450 eV, in the DFT code. The learned potential PET-MAD searched for the face's reconstruction and the film's placing, and DFT relaxed the lowest that it found, with the ceramic's lower half held and the film's outer layers rigid. There is no dipole correction. Each material's crystal and surface energy, and an insulator's band edges, were calculated once beforehand, and aren't among this design's timed runs.", "check_against_measurements": {"summary": "The work of adhesion was compared with published wetting, mostly read at second hand (Samsonov 1973, Passerone 2006 and 2007, and others). Nearly all is of liquid drops, whose works were divided by 0.78, the median ratio of the liquids' measured tensions to the calculated surface energies. On 18 pairs, changes were 1.21 J/m² off, against 1.36 for predicting none. All 18 were calculated to wet fully, though 13 were measured at over 90°, perhaps on oxidised faces. Each value is then twice the metal's surface energy, whatever the substrate. With one disputed pair, Cu on TiB₂, the method is no better than predicting no change. The height is unchecked. Those pairs are all on TiB₂, ZrB₂ and HfB₂, so the other borides are unchecked, as are films of Sb, Bi and compounds.", "properties": {"work of adhesion": {"bar": "missed, with an error in a change of 1.21 J/m² where at most 0.45 was allowed, and 55% of signs right where 80% were needed", "least_change_taken_as_resolved": "1.3 J/m²"}}}, "known_limit": "The work to part is the strained film's, while the metal's surface energy is the unstrained one. The contact angle, the cap on the work of adhesion and any interface energy therefore mix the two, and may be biased where the strain changes the film's area by over 5%, as it does in this cell. The size of that bias wasn't calculated.", "warnings": ["This face's ending names its highest atoms, or an ionic crystal's highest cation, which needn't make up its whole outer plane."], "work_of_adhesion_J_per_m2": 4.15, "work_to_part_J_per_m2": 4.15, "work_to_part_before_sides_relax_J_per_m2": 5.03, "work_to_part_by_PET_MAD_J_per_m2": 3.17, "given_back_as_sides_relax_J_per_m2": {"film": 0.57, "ceramic": 0.32}, "contact_angle_degrees": 74, "metal_surface_energy_J_per_m2": 3.24, "ceramic_surface_energy_mean_of_both_faces_J_per_m2": 4.27, "first_layer_above_highest_ceramic_atom_angstrom": 1.81, "first_layer_to_nearest_ceramic_atom": {"Ru–Re": {"least_angstrom": 3.05, "mean_angstrom": 3.84, "film_atoms": 9, "film_atoms_near_the_least": 1, "near_means_within_angstrom": 0.35}, "Ru–B": {"least_angstrom": 2.05, "mean_angstrom": 2.21, "film_atoms": 9, "film_atoms_near_the_least": 9, "near_means_within_angstrom": 0.35}}, "in_the_top_angstrom_of_a_cell_of_the_bare_face": "2 B", "area_angstrom2": 50.9, "film_principal_strains": [-0.0521, -0.0521], "angle_as_laid_between_film_shortest_in_plane_bond_and_face_shortest_repeat_degrees": 19.1, "k_mesh": [4, 4, 1], "crystals": ["ReB₂ is indexed in P63/mmc, with a = 2.897 Å, c = 7.457 Å, as DFT relaxed it. It started from the Crystallography Open Database's entry 2310090, which PET-MAD relaxed first."], "structure_relaxed_by_PET_MAD": {"cell_angstrom": [[1.449, -7.527, 0.0], [7.243, -2.509, 0.0], [0.0, 0.0, 32.399]], "elements": ["Re", "Re", "Re", "Re", "Re", "Re", "Re", "B", "B", "B", "B", "B", "B", "B", "B", "B", "B", "B", "B", "B", "B", "Re", "Re", "Re", "Re", "Re", "Re", "Re", "B", "B", "B", "B", "B", "B", "B", "B", "B", "B", "B", "B", "B", "B", "Re", "Re", "Re", "Re", "Re", "Re", "Re", "B", "B", "B", "B", "B", "B", "B", "B", "B", "B", "B", "B", "B", "B", "Re", "Re", "Re", "Re", "Re", "Re", "Re", "B", "B", "B", "B", "B", "B", "B", "B", "B", "B", "B", "B", "B", "B", "Ru", "Ru", "Ru", "Ru", "Ru", "Ru", "Ru", "Ru", "Ru", "Ru", "Ru", "Ru", "Ru", "Ru", "Ru", "Ru", "Ru", "Ru", "Ru", "Ru", "Ru", "Ru", "Ru", "Ru", "Ru", "Ru", "Ru", "Ru", "Ru", "Ru", "Ru", "Ru", "Ru", "Ru", "Ru", "Ru"], "positions_angstrom": [[5.794, -6.691, 5.5], [2.897, -6.691, 5.5], [4.346, -4.182, 5.5], [1.448, -4.182, 5.5], [2.897, -1.673, 5.5], [7.243, -4.182, 5.5], [7.243, -9.2, 5.5], [4.346, -5.854, 6.897], [1.449, -5.854, 6.897], [2.897, -3.345, 6.897], [7.243, -5.854, 6.897], [1.449, -0.836, 6.897], [5.794, -3.345, 6.897], [5.794, -8.364, 6.897], [5.794, -6.691, 7.626], [2.897, -6.691, 7.626], [4.346, -4.182, 7.626], [1.448, -4.182, 7.626], [2.897, -1.673, 7.626], [7.243, -4.182, 7.626], [7.243, -9.2, 7.626], [4.346, -5.854, 9.138], [1.449, -5.854, 9.138], [2.897, -3.345, 9.138], [7.243, -5.854, 9.138], [1.449, -0.836, 9.138], [5.794, -3.345, 9.138], [5.794, -8.364, 9.138], [5.794, -6.691, 10.646], [2.897, -6.691, 10.646], [4.346, -4.182, 10.646], [1.449, -4.182, 10.646], [2.897, -1.673, 10.646], [7.243, -4.182, 10.646], [7.243, -9.2, 10.646], [4.346, -5.854, 11.371], [1.449, -5.854, 11.371], [2.897, -3.345, 11.371], [7.243, -5.854, 11.371], [1.449, -0.836, 11.371], [5.794, -3.345, 11.371], [5.794, -8.364, 11.371], [5.794, -6.693, 12.886], [2.898, -6.692, 12.888], [4.347, -4.182, 12.892], [1.451, -4.184, 12.886], [2.899, -1.674, 12.892], [7.244, -4.18, 12.886], [7.243, -9.201, 12.892], [4.346, -5.856, 14.395], [1.448, -5.857, 14.394], [2.896, -3.348, 14.397], [7.243, -5.856, 14.371], [1.448, -0.838, 14.393], [5.795, -3.348, 14.396], [5.794, -8.365, 14.398], [5.795, -6.69, 15.086], [2.897, -6.694, 15.079], [4.347, -4.19, 15.104], [1.445, -4.186, 15.085], [2.892, -1.673, 15.104], [7.246, -4.186, 15.085], [7.248, -9.199, 15.105], [4.368, -5.865, 16.621], [1.445, -5.834, 16.62], [2.871, -3.33, 16.628], [7.244, -5.856, 16.566], [1.43, -0.855, 16.618], [5.793, -3.38, 16.627], [5.822, -8.352, 16.628], [4.285, -7.511, 18.47], [1.498, -7.489, 18.47], [2.913, -5.09, 18.474], [7.254, -7.58, 18.256], [1.488, -2.48, 18.258], [5.748, -5.008, 18.258], [4.347, -2.514, 18.028], [2.898, -6.696, 17.996], [7.224, -9.242, 18.339], [1.502, -4.205, 18.201], [5.755, -6.73, 18.2], [7.234, -4.134, 18.201], [4.322, -4.151, 18.339], [2.943, -1.675, 18.345], [10.648, -11.74, 20.438], [8.24, -10.896, 20.467], [13.04, -12.553, 20.074], [10.143, -9.209, 20.079], [7.697, -8.383, 20.434], [12.556, -10.011, 20.467], [11.078, -14.244, 20.467], [8.694, -13.389, 19.541], [13.527, -15.03, 20.431], [12.082, -11.445, 22.569], [9.661, -10.598, 22.557], [7.235, -9.771, 22.57], [11.584, -8.93, 22.554], [9.179, -8.099, 22.556], [6.773, -7.246, 22.585], [12.557, -13.938, 22.568], [10.125, -13.107, 22.586], [7.731, -12.293, 22.583], [10.625, -11.718, 24.772], [8.211, -10.882, 24.772], [13.04, -12.555, 24.772], [10.142, -9.209, 24.772], [7.728, -8.373, 24.772], [12.557, -10.046, 24.772], [11.108, -14.227, 24.772], [8.694, -13.391, 24.772], [13.522, -15.064, 24.772], [12.074, -11.44, 26.899], [9.659, -10.603, 26.899], [7.245, -9.767, 26.899], [11.591, -8.93, 26.899], [9.176, -8.094, 26.899], [6.762, -7.258, 26.899], [12.557, -13.949, 26.899], [10.142, -13.112, 26.899], [7.728, -12.276, 26.899]]}, "structure_relaxed_by_DFT": {"cell_angstrom": [[1.449, -7.527, 0.0], [7.243, -2.509, 0.0], [0.0, 0.0, 32.399]], "elements": ["Re", "Re", "Re", "Re", "Re", "Re", "Re", "B", "B", "B", "B", "B", "B", "B", "B", "B", "B", "B", "B", "B", "B", "Re", "Re", "Re", "Re", "Re", "Re", "Re", "B", "B", "B", "B", "B", "B", "B", "B", "B", "B", "B", "B", "B", "B", "Re", "Re", "Re", "Re", "Re", "Re", "Re", "B", "B", "B", "B", "B", "B", "B", "B", "B", "B", "B", "B", "B", "B", "Re", "Re", "Re", "Re", "Re", "Re", "Re", "B", "B", "B", "B", "B", "B", "B", "B", "B", "B", "B", "B", "B", "B", "Ru", "Ru", "Ru", "Ru", "Ru", "Ru", "Ru", "Ru", "Ru", "Ru", "Ru", "Ru", "Ru", "Ru", "Ru", "Ru", "Ru", "Ru", "Ru", "Ru", "Ru", "Ru", "Ru", "Ru", "Ru", "Ru", "Ru", "Ru", "Ru", "Ru", "Ru", "Ru", "Ru", "Ru", "Ru", "Ru"], "positions_angstrom": [[5.794, -6.691, 5.5], [2.897, -6.691, 5.5], [4.346, -4.182, 5.5], [1.448, -4.182, 5.5], [2.897, -1.673, 5.5], [7.243, -4.182, 5.5], [7.243, -9.2, 5.5], [4.346, -5.854, 6.897], [1.449, -5.854, 6.897], [2.897, -3.345, 6.897], [7.243, -5.854, 6.897], [1.449, -0.836, 6.897], [5.794, -3.345, 6.897], [5.794, -8.364, 6.897], [5.794, -6.691, 7.626], [2.897, -6.691, 7.626], [4.346, -4.182, 7.626], [1.448, -4.182, 7.626], [2.897, -1.673, 7.626], [7.243, -4.182, 7.626], [7.243, -9.2, 7.626], [4.346, -5.854, 9.138], [1.449, -5.854, 9.138], [2.897, -3.345, 9.138], [7.243, -5.854, 9.138], [1.449, -0.836, 9.138], [5.794, -3.345, 9.138], [5.794, -8.364, 9.138], [5.794, -6.691, 10.646], [2.897, -6.691, 10.646], [4.346, -4.182, 10.646], [1.449, -4.182, 10.646], [2.897, -1.673, 10.646], [7.243, -4.182, 10.646], [7.243, -9.2, 10.646], [4.346, -5.854, 11.371], [1.449, -5.854, 11.371], [2.897, -3.345, 11.371], [7.243, -5.854, 11.371], [1.449, -0.836, 11.371], [5.794, -3.345, 11.371], [5.794, -8.364, 11.371], [5.789, -6.692, 12.859], [2.897, -6.691, 12.858], [4.343, -4.18, 12.864], [1.453, -4.186, 12.859], [2.9, -1.672, 12.864], [7.244, -4.177, 12.859], [7.243, -9.203, 12.863], [4.343, -5.852, 14.373], [1.448, -5.858, 14.373], [2.899, -3.343, 14.376], [7.243, -5.855, 14.344], [1.452, -0.835, 14.373], [5.792, -3.346, 14.376], [5.796, -8.366, 14.376], [5.8, -6.688, 15.052], [2.898, -6.691, 15.058], [4.341, -4.19, 15.08], [1.443, -4.18, 15.052], [2.893, -1.665, 15.08], [7.244, -4.188, 15.052], [7.253, -9.201, 15.08], [4.374, -5.882, 16.582], [1.458, -5.817, 16.581], [2.869, -3.319, 16.589], [7.243, -5.855, 16.526], [1.412, -0.848, 16.581], [5.786, -3.383, 16.589], [5.831, -8.353, 16.589], [4.292, -7.519, 18.437], [1.482, -7.486, 18.438], [2.917, -5.07, 18.437], [7.254, -7.57, 18.247], [1.481, -2.478, 18.248], [5.752, -5.007, 18.247], [4.346, -2.51, 18.052], [2.897, -6.692, 18.002], [7.227, -9.227, 18.315], [1.504, -4.198, 18.199], [5.754, -6.731, 18.198], [7.23, -4.128, 18.196], [4.331, -4.154, 18.317], [2.93, -1.674, 18.315], [10.648, -11.724, 20.388], [8.236, -10.874, 20.427], [13.038, -12.548, 20.105], [10.139, -9.201, 20.082], [7.702, -8.378, 20.386], [12.539, -10.017, 20.426], [11.094, -14.245, 20.425], [8.692, -13.382, 19.576], [13.521, -15.029, 20.387], [12.074, -11.43, 22.526], [9.661, -10.595, 22.539], [7.244, -9.764, 22.52], [11.586, -8.922, 22.539], [9.173, -8.091, 22.543], [6.77, -7.24, 22.522], [12.551, -13.942, 22.522], [10.125, -13.103, 22.519], [7.73, -12.283, 22.528], [10.625, -11.714, 24.703], [8.21, -10.878, 24.703], [13.039, -12.55, 24.703], [10.142, -9.205, 24.703], [7.727, -8.368, 24.703], [12.556, -10.041, 24.703], [11.108, -14.223, 24.703], [8.693, -13.387, 24.703], [13.522, -15.059, 24.703], [12.073, -11.435, 26.831], [9.659, -10.599, 26.831], [7.244, -9.762, 26.831], [11.59, -8.926, 26.831], [9.176, -8.09, 26.831], [6.762, -7.253, 26.831], [12.556, -13.944, 26.831], [10.142, -13.108, 26.831], [7.727, -12.272, 26.831]]}, "run_times": ["search of a film's placings with PET-MAD (120 atoms): 100 s on 16 vCPUs (AMD EPYC).", "r²SCAN+rVV10 relaxation of a slab, 5 runs (36 to 120 atoms): 120 to 459 s each on 16 vCPUs (Intel Xeon)."]}